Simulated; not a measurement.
{"formula": "Ru2GaAl", "space_group": "P4/mmm", "property": "orbital make-up of the electronic states", "method": {"name": "r²SCAN, with Löwdin's projections of the states", "program": "our DFT code", "known_error": "In our tests on 61 crystals, our DFT code and VASP agreed within 0.05 eV on a centre and 1 point on a share nine times in ten, but another choice of orbitals often changes a share by 10 to 60% of itself, and typically moves a centre by 0.1 eV, or by 0.3 for an early metal's d and 0.7 for a metal's p."}, "notes": ["Our DFT code projects the states on free atoms' orbitals, made orthogonal by Löwdin's method, and our own script averages over energy, so counts and shares are approximate.", "A shell's centre is the mean energy of the middle 80% of its filled states, over all its element's atoms, and its marks are the means around their 10% and 90% points. Its count includes its share of the bonds, so a formally empty shell has one too.", "Energies are from the Fermi level, and states are counted down to −12 eV, or −17 for Ga 4s, Ga 4p and Al 3p. A shell may have gaps between its marks, so its centre is a mean and needn't be a level. Weight in a distant band can pull a mark far out, and the centre too.", "Densities of states are of both spins, and are converged to about 5%, except beside narrow peaks and in dips. Those at the Fermi level are averaged over about 0.1 eV, so beside a steep edge they take in its tail.", "The rest of the states lies in shells that aren't named, such as most elements' outer s, or in no orbital, as between the atoms. Most metals' empty p shells aren't projected on, so their neighbours' counts and shares take in part of that weight."], "structure": {"cell": {"a": 4.226, "c": 2.992}, "sites": [["Ru", "2e", 0, 0.5, 0.5], ["Ga", "1a", 0, 0, 0], ["Al", "1c", 0.5, 0.5, 0]], "relaxed_in": "r²SCAN", "starting_structure": "a calculated one from the Alexandria database"}, "values": {"filled_shells": {"Ru 4d": {"electrons_per_atom": 7.5, "centre_eV": -2.12, "lower_mark_eV": -4.9, "upper_mark_eV": -0.4}, "Ga 4s": {"electrons_per_atom": 0.9, "centre_eV": -7.52, "lower_mark_eV": -9.4, "upper_mark_eV": -4.9}, "Ga 4p": {"electrons_per_atom": 2.1, "centre_eV": -3.87, "lower_mark_eV": -7.4, "upper_mark_eV": -1.1}, "Al 3p": {"electrons_per_atom": 1.9, "centre_eV": -3.85, "lower_mark_eV": -7.8, "upper_mark_eV": -1.1}}, "states_at_the_fermi_level_per_eV_per_atom": 0.84, "mean_states_per_eV_per_atom_in_ranges_from_the_fermi_level": {"−1.5 to 0 eV": 1.15, "−0.3 to 0 eV": 0.88, "0 to 0.3 eV": 0.7, "0 to 1.5 eV": 0.28}, "shares_at_the_fermi_level_percent": {"Ru 4d": 88, "Al 3p": 4, "Ga 4p": 4, "the rest": 3}, "states_at_the_fermi_level_per_eV_per_atom_of_its_element": {"Ru 4d": 1.47, "Ga 4s": 0.007, "Ga 4p": 0.14, "Al 3p": 0.15}}, "ground_state": {"method": "r²SCAN", "program": "our DFT code", "energy_above_hull_meV_per_atom": 0, "magnetic_order": "none"}, "notes_on_the_results": {"notes": ["Within 1.5 eV of the Fermi level the density of states, per eV and atom and averaged over about 0.1 eV, is highest (1.39) at −0.90 eV. It stays above half of that from −2.12 to +0.18 eV, which reaches beyond those 1.5 eV. Within 1.5 eV of the Fermi level it is lowest (0.12) at the upper end of that range."]}, "run_times": {"this_property": ["Our DFT code, r²SCAN single point with density of states (4 atoms, 972 k-points, 5,632-point k-mesh for the density of states): 20 s on 4 vCPUs (AMD EPYC)."]}}